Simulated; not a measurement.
{"formula": "Tl5Ag3(P2S6)2", "space_group": "C2/c", "property": "spin–orbit splittings at the band edges", "method": {"name": "r²SCAN with spin–orbit coupling", "program": "dft", "known_error": "In our tests on 11 semiconductors with no atom heavier than tellurium, r²SCAN's split-off energies were typically 5% under the measured ones (in Carrier and Wei, arXiv:cond-mat/0403409), while its gaps are usually too narrow, and its spin splittings have had only one test against measurement (Sakano et al., arXiv:1205.3005)."}, "notes": ["The bands, and so the gap, were made self-consistent with spin–orbit coupling, with no atom moved.", "The crystal has an inversion, which with time reversal keeps every level twofold, so no band's spins are split.", "Coordinates of k are in the reciprocal axes of the conventional cell.", "The remaining notes are on the crystal's structure and ground state.", "r²SCAN+rVV10 puts Cu's and Ag's filled d levels too high, so such a compound's gap is typically 0.6 to 1.1 eV too narrow, and can close.", "With spin–orbit coupling a gap in r²SCAN+rVV10 is usually too narrow, so it needn't be nearer the real one than the gap without."], "caution": "The crystal's structure or ground state is in some doubt; see the notes after the results.", "values": {"r²SCAN_gap_without_the_coupling_eV": 1.96, "r²SCAN_gap_with_the_coupling_eV": 1.85, "valence_top_at": "zone-boundary point k = (0.5, 0.5, 0)", "conduction_bottom_at": "Γ", "valence_spin_splitting_meV": 0, "valence_spin_splitting_coefficient_α_eV_Å": 0, "conduction_spin_splitting_meV": 0, "conduction_spin_splitting_coefficient_α_eV_Å": 0}, "structure": {"cell": {"a": 25.682, "b": 7.37, "c": 12.884, "beta": 109.79}, "sites": [["Tl", "4e", 0, 0.0029, 0.25], ["Tl", "8f", 0.1579, 0.1053, 0.6157], ["Tl", "8f", 0.1601, 0.3714, 0.2689], ["Ag", "4e", 0, 0.5199, 0.25], ["Ag", "8f", 0.117, 0.344, 0.9624], ["P", "8f", 0.015, 0.352, 0.5074], ["P", "8f", 0.2393, 0.1584, 0.9244], ["S", "8f", 0.0526, 0.1906, 0.0458], ["S", "8f", 0.063, 0.3176, 0.668], ["S", "8f", 0.0628, 0.3282, 0.4096], ["S", "8f", 0.1604, 0.0689, 0.8887], ["S", "8f", 0.2042, 0.4563, 0.5305], ["S", "8f", 0.2464, 0.3183, 0.8013]], "relaxed_in": "r²SCAN+rVV10", "starting_structure": "a calculated one from the Materials Project"}, "ground_state": {"method": "r²SCAN+rVV10", "program": "dft", "energy_above_hull_meV_per_atom": 0, "magnetic_order": "none"}, "notes_on_the_results": {"notes": ["Without the coupling, neither edge is a threefold level that lies clear of the other bands, so no split-off energy is given.", "The remaining notes are on the crystal's structure and ground state.", "The ground state's band edges weren't searched for again with spin–orbit coupling, so its gap with that may be too wide."]}, "run_times": {"this_property": ["r²SCAN single point (48 atoms, 9 k-points): 35 s on 4 vCPUs (Intel Xeon Platinum 8488C).", "r²SCAN single point (48 atoms, 36 k-points): 3 s on one H100 GPU.", "r²SCAN single point with band energies, 2 runs (48 atoms, 9 k-points): 4 s (bands at 46 k-points) and 4 s (bands at 51 k-points) on one H100 GPU.", "r²SCAN+SOC single point with band energies (48 atoms, 9 k-points, with a search for the band edges over many further k-points): 80 s on 16 vCPUs (AMD EPYC).", "Together these used 24 vCPU-minutes and 11 s of an H100."]}}